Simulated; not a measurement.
{"material": "amorphous Ni₆₀Fe₁₃B₁₂Si₁₀Cr₅", "nominal_atomic_percent": {"B": 12.0, "Cr": 5.0, "Fe": 13.0, "Ni": 60.0, "Si": 10.0}, "how_its_cells_were_made": "The learned potential PET-OMat-S 1.0 cooled 6 melts of about 100 atoms (starting temperature 2600 to 3000 K) at 71 to 83 K/ps, with its pressure corrected to DFT's, to 45% of their starting temperature, and then to 300 K in a few ps. VASP, in r²SCAN at one k-point, with collinear spin from a ferromagnetic start, then relaxed each glass's atoms and volume at 0 K. So fast a quench leaves more disorder than a real glass has, and the composition may really crystallise or unmix.", "cell": "Number 6 of 6. One cell's values scatter about the glass's.", "atoms_in_the_cell": {"B": 12, "Cr": 5, "Fe": 13, "Ni": 60, "Si": 10}, "structure": {"method": "A learned potential's quench, relaxed in r²SCAN by VASP.", "cubic_cell_side_angstrom": 10.164, "positions_angstrom": {"B": [[6.11, 7.2, 0.72], [2.11, 4.03, 2.86], [5.71, 3.04, 4.27], [9.48, 7.07, 1.22], [7.77, 2.11, 0.23], [4.6, 0.04, 5.93], [0.29, 4.99, 6.04], [8.45, 2.11, 6.16], [0.46, 9.49, 0.99], [5.26, 9.54, 8.45], [3.73, 5.09, 6.38], [8.14, 3.76, 9.38]], "Cr": [[6.44, 1.17, 5.32], [1.91, 3.69, 6.75], [6.25, 2.26, 2.08], [3.81, 2.99, 8.39], [4.22, 6.62, 9.9]], "Fe": [[6.47, 4.53, 3.08], [0.36, 5.11, 1.65], [0.05, 3.02, 5.2], [9.53, 3.72, 7.69], [0.2, 5.99, 7.85], [7.25, 9.59, 8.75], [8.39, 4.85, 5.79], [4.26, 4.39, 0.15], [8.25, 8.67, 4.72], [6.57, 5.3, 10.15], [2.4, 7.23, 3.93], [4.08, 3.52, 2.6], [4.55, 3.22, 6.04]], "Ni": [[1.0, 5.09, 4.11], [5.07, 9.12, 4.34], [3.62, 5.17, 4.31], [10.14, 7.95, 9.73], [6.18, 7.39, 8.66], [0.11, 9.13, 6.17], [8.1, 0.04, 6.62], [2.64, 8.25, 10.05], [5.17, 8.93, 0.18], [6.22, 3.24, 9.11], [1.98, 6.23, 6.06], [7.67, 5.33, 8.04], [3.29, 1.34, 6.49], [5.55, 1.16, 7.53], [3.99, 2.02, 0.64], [1.03, 1.26, 0.93], [9.79, 2.89, 10.12], [4.34, 1.49, 4.24], [0.36, 2.96, 2.82], [1.55, 6.2, 10.07], [7.5, 6.51, 4.27], [8.64, 1.54, 2.1], [1.26, 9.95, 9.37], [6.01, 8.96, 6.64], [5.86, 4.98, 5.34], [1.19, 7.8, 1.76], [7.85, 7.96, 0.22], [8.1, 3.82, 1.35], [1.54, 7.93, 7.84], [7.15, 0.12, 3.4], [3.59, 0.4, 8.9], [7.77, 6.2, 1.85], [1.62, 2.03, 8.75], [2.92, 8.91, 5.77], [9.14, 0.83, 4.62], [3.77, 8.11, 2.13], [2.72, 5.75, 2.0], [5.1, 5.96, 1.93], [9.16, 5.56, 9.92], [8.08, 1.8, 8.39], [2.89, 5.64, 8.16], [9.08, 0.31, 0.06], [2.06, 3.45, 0.94], [6.42, 8.14, 2.47], [7.82, 2.85, 4.23], [8.53, 7.69, 7.57], [4.93, 0.21, 2.18], [9.07, 9.0, 2.17], [5.23, 5.18, 7.81], [0.02, 1.39, 6.99], [4.39, 6.95, 6.04], [3.92, 8.21, 7.98], [2.46, 3.0, 4.55], [0.71, 8.82, 4.0], [9.7, 6.88, 3.22], [2.57, 1.55, 2.65], [9.83, 6.85, 5.58], [1.48, 0.83, 4.97], [6.89, 3.22, 6.74], [5.96, 1.09, 9.94]], "Si": [[6.72, 6.76, 6.47], [5.2, 6.86, 3.96], [1.28, 4.22, 9.15], [0.41, 0.58, 2.91], [1.83, 10.15, 7.27], [7.12, 9.98, 1.18], [8.93, 4.69, 3.4], [3.02, 10.14, 0.96], [2.98, 9.71, 3.62], [9.56, 9.62, 8.22]]}}, "density": {"method": "The volume that VASP's r²SCAN gave after the learned potential's quench.", "known_error": "Against 31 measured amorphous metals it was 3% high on average, and its root-mean-square error in a change was 9%.", "g_per_cm3": 7.78}}